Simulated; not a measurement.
{"formula": "NiF2", "space_group": "P4_2/mnm", "property": "quasiparticle band gap", "method": {"name": "G₀W₀ from r²SCAN, without phonons or spin–orbit coupling, but for the values that name the coupling", "program": "VASP 6.6.1", "known_error": "In our tests on 16 magnetic insulators of 3d metals, G₀W₀ from r²SCAN missed the measured gap, mostly an optical one, by 0.35 eV on average and by 1.1 at worst, and was usually too narrow. Our tests of G₀W₀ on magnets broadened the response by 0.4 eV, and not by 0.1 as here, and didn't use VASP's spectral method."}, "notes": ["The d orbitals of Ni are filled as in the ground state, but neither r²SCAN nor G₀W₀ has a U.", "Excitations within a partly filled d shell can absorb light far below this gap.", "VASP gives the quasiparticle levels, in the ground state's magnetic order, and our own scripts extrapolate them in k-points and basis and interpolate them between k-points.", "Coordinates of k are in the reciprocal axes of the conventional cell.", "The remaining notes are on the crystal's structure and ground state.", "r²SCAN+U can choose the wrong magnetic order, or give one to a crystal that really has none."], "values": {"band_gap_eV": 6.23, "gap_type": "indirect, but nearly direct", "valence_top_at": "near k = (0.29, 0.29, 0)", "conduction_bottom_at": "M", "least_direct_gap_eV": 6.34, "least_direct_gap_at": "M", "numerical_error_eV": 0.21, "band_gap_with_spin_orbit_eV": 6.22, "band_gap_in_r²SCAN_eV": 2.98, "quasiparticle_weight_at_valence_top": 0.73, "quasiparticle_weight_at_conduction_bottom": 0.73}, "measured": ["Measured: band gap 9.0 eV."], "structure": {"cell": {"a": 4.663, "c": 3.073}, "sites": [["Ni", "2a", 0, 0, 0], ["F", "4f", 0.303, 0.303, 0]], "relaxed_in": "r²SCAN+U (U = 2.4 eV on Ni)", "starting_structure": "a measured one from the Crystallography Open Database"}, "ground_state": {"method": "r²SCAN+U", "program": "our DFT code", "energy_above_hull_meV_per_atom": 0, "band_gap_eV": 4.77, "magnetic_order": "antiferromagnetic"}, "notes_on_the_results": {"notes": ["By their charge within the atoms' spheres, at the nearest k-points that were calculated, the states at the top are 77% Ni d and 20% F p, and those at the bottom 84% Ni d. In these runs r²SCAN's own gap is 2.98 eV, and these two states lie 3.12 eV apart in it. The electrons' permittivity ε∞, in the RPA on r²SCAN's orbitals, is 2.7 on the finest mesh. The quasiparticles' weights Z are 0.73 at the top and 0.73 at the bottom.", "Convergence: meshes of 8 and 16 k-points, with the screening and the empty bands cut off at 100 eV, put the two edge states 7.22 eV apart. Extrapolating the mesh changes that by −0.02 eV, and extrapolating the basis by −0.97 eV. These steps are numerical, and only their sum is G₀W₀'s gap. The basis's effect was found on a coarse mesh, with cutoffs of up to 400 eV, and carried to these states by a fit on their orbitals. The gap's numerical error is about ±0.21 eV, mostly from the basis.", "With spin–orbit coupling and the spins along c, the gap is 6.22 eV. The shifts are those of like states in self-consistent r²SCAN+U, at the edges' k-points and others near them in energy. That run has a U of 4 eV, starts from the collinear filling of the d orbitals, and tries no other.", "The main G₀W₀ runs broaden the response by 0.1 eV, on 512 frequencies, and find the self-energy by VASP's spectral method, with their GW step on an unpatched build. Those for the basis's effect, of which only the differences are used, broaden it by 0.4 eV, on 128, with the same method and build. The numerical error has no term for either broadening, which can leave the gap too wide where the starting gap is narrow.", "Where a rotation that reverses the spins would have reduced a k-mesh, one spin's starting moments were made 2% larger, so that GW uses no such symmetry."]}, "run_times": {"this_property": ["Our DFT code, r²SCAN+U single point with band energies (6 atoms, 512 k-points, bands at 3 k-points, spin-polarised): 10 s on 4 vCPUs (AMD EPYC)."]}}